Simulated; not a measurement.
{"property": "hyperfine couplings of a paramagnetic defect, as ESR and ENDOR would see them", "host": "α-quartz SiO₂", "formula": "SiO2", "defect": "Al on a site of Si", "symbol": "Al_Si", "charge": 0, "spin_S": "1/2", "method": "Every coupling is calculated by DFT, and not measured, in the plane-wave PAW program VASP 6.6.1 (a patched build), with the tensors as in Szász, Hornos, Marsman and Gali (Phys. Rev. B 88, 075202). Each is under its method's name: the screened hybrid HSE06; DD-PBE0, an unscreened hybrid with a share of 1/ε∞ = 0.417 of exact exchange (with ε∞ from r²SCAN in our DFT code); the meta-GGA r²SCAN; or the GGA PBEsol. With less exact exchange a trapped carrier tends to spread further. The cell has 144 sites, on r²SCAN's lattice from our DFT code, with the Γ point alone, a cutoff of 400 eV and the PAW files Al_GW, O and Si_GW. The starting structure and the spin came from an earlier search over sites, shapes and spins, in r²SCAN and HSE06 in our DFT code. HSE06 relaxed it at that spin, aiming at forces under 0.05 eV/Å. Each method was then made self-consistent at that one structure and spin, from HSE06's orbitals. The contact term includes VASP's perturbative term for the core's polarisation at O, which VASP finds with a GGA's potential in every method. It leaves out the frozen core's polarisation at Al and Si. The calculation is scalar-relativistic, with no spin–orbit coupling, and so has no g shift and no orbital term. It has no vibrations either. Nuclear spins, moments and abundances are from EasySpin's table, after Stone (IAEA INDC(NDS)-0658 and 0650).", "lab_check": "For nuclei other than transition-metal guests' own, the method passed its check against 73 measured couplings of 45 centres: HSE06's median error in a coupling's size was 7%, with 65 within 30%. DD-PBE0's was 7%, r²SCAN's 10% and PBEsol's 19%. HSE06's median error in 16 measured quadrupole couplings' sizes was 8%, and 58 of 71 centres had the point group of their source's model. Signs weren't checked, and many of the measured values were read from abstracts or from others' tables. Another 8 measured centres have no finished calculation. This centre was among the measured ones, and HSE06's error in size was +39% for the coupling of Al that it puts at 24.4 MHz, -16% for the coupling of O that it puts at 262 MHz and -4% for the coupling of Si that it puts at 31.5 MHz.", "known_error": "In tests in HSE06 on a few centres, the largest coupling of the atom with the most spin changed by up to 7% in a cell twice as large (5 centres, in SiC, AlN, Si₃N₄ and HfO₂), by up to 3% with a higher cutoff and finer grids (9 centres), and by under 1% when relaxed further (10). In the first two of those tests, weaker couplings changed by up to 11% and 6%. All of those were at the Γ point. For five more centres in smaller cells of InGaZnO₄, In₂O₃ and ZnO, three of them at a mean-value point, the higher cutoff and finer grids changed none by over 4%. In narrower gaps the spin reaches further, and the errors are larger: for Se⁺ in Si, in PBEsol, 512 sites on a mesh changed the nearest Si's coupling by about 20%, and a weaker one by over a factor of two. Each PAW file was tested on a few small radicals or free ions, against all-electron X2C in PySCF in the same functional, with the coupling's operator by our own code. Each isotope below has VASP's error in a for the worst test with s-like spin, and for the worst with pure p or d spin, whose a comes from polarisation alone, where there was such a test. Those errors are percentages of the all-electron HSE06 value, and a positive one lies on the side away from zero. With p or d spin, much of r²SCAN's and PBEsol's difference from HSE06 in a is this error in the core's treatment, so b and the atoms' spins compare the functionals more fairly. The field gradients weren't tested in that way. Quadrupole couplings of B, Zn, Ga, Ge and In may be somewhat off. Searching 61 defects again, with three times the random moves, found a lower state at 7 of their 183 stable charges (4%).", "definitions": "Couplings are for H = S·A·I, with the state's whole spin S, and include the sign of the isotope's magnetic moment. The isotropic part a is the contact term. The axial part b is half of the dipolar principal value of largest size, so an axial tensor has a + 2b along its axis and a − b across it. At g = 2, 28.0 MHz splits a line by 1 mT. Vzz is the electric field gradient's principal value of largest size, and η is |Vxx − Vyy|/|Vzz|. In the methods other than HSE06, b and Vzz are from the principal values whose axes lie nearest to HSE06's. An atom's spin is the net spin, in electrons, of all the space that is nearer to it than to any other atom, so a vacancy's is shared among its neighbours. The parts by angular momentum are those within its PAW sphere, which misses much of a diffuse orbital and can take in some of a neighbour's. Places are in Å from the defect's middle. They and the axes are in the Cartesian frame of the primitive cell below. A small v is a vacancy.", "notes": ["DD-PBE0 gathers the spin more tightly, and has a force of 1.3 eV/Å at this structure. In a host that screens so weakly HSE06 can still spread a hole too far.", "The quadrupole coupling of Al may be somewhat too small, through its PAW file."], "structure_in_HSE06": {"in_words": "One Al lies on a 4-fold site of Si, with 4 O at 1.69 to 1.83 Å.", "atoms_as_element_x_y_z_spin": ["Al 0.00 0.00 0.00 -0.01", "O -0.57 1.36 -0.82 0.05", "O 1.60 0.11 0.54 0.01", "O -1.07 -0.71 1.13 0.13", "O -0.07 -1.32 -1.27 0.71"]}, "spin_on_all_atoms_by_element": {"HSE06": {"Al": -0.01, "O": 1.02, "Si": -0.01}, "DD-PBE0": {"Al": -0.01, "O": 1.02, "Si": -0.01}, "r²SCAN": {"Al": -0.01, "O": 1.03, "Si": -0.02}, "PBEsol": {"Al": -0.01, "O": 1.02, "Si": -0.01}}, "isotopes": {"²⁷Al": {"I": "5/2", "γ/2π_MHz/T": 11.103, "Q_barn": 0.1466, "natural_abundance_percent": 100.0, "tests_on_radicals": {"with s-like spin": {"all_electron_a_in_HSE06_MHz": 640, "VASP's_error_percent": {"HSE06": -1, "r²SCAN": -5, "PBEsol": 0}}, "with pure p spin": {"all_electron_a_in_HSE06_MHz": -118, "VASP's_error_percent": {"HSE06": 4, "r²SCAN": 11, "PBEsol": -4}}, "VASP's_error_in_b_in_HSE06_percent": 0}}, "¹⁷O": {"I": "5/2", "γ/2π_MHz/T": -5.774, "Q_barn": -0.0256, "natural_abundance_percent": 0.038, "tests_on_radicals": {"with s-like spin": {"all_electron_a_in_HSE06_MHz": -275, "VASP's_error_percent": {"HSE06": 3, "r²SCAN": 15, "PBEsol": 6}}, "with pure p spin": {"all_electron_a_in_HSE06_MHz": -58.8, "VASP's_error_percent": {"HSE06": 5, "r²SCAN": 69, "PBEsol": 19}}, "VASP's_error_in_b_in_HSE06_percent": 2}}, "²⁹Si": {"I": "1/2", "γ/2π_MHz/T": -8.465, "natural_abundance_percent": 4.6832, "tests_on_radicals": {"with s-like spin": {"all_electron_a_in_HSE06_MHz": -416, "VASP's_error_percent": {"HSE06": 1, "r²SCAN": -5, "PBEsol": 2}}, "with pure p spin": {"all_electron_a_in_HSE06_MHz": -145, "VASP's_error_percent": {"HSE06": 3, "r²SCAN": -15, "PBEsol": 8}}, "VASP's_error_in_b_in_HSE06_percent": -1}}}, "about_the_shells": "No symmetry was imposed on the runs. The approximate point group has those of the crystal's operations that keep the nearby atoms within 0.07 Å (0.2 Å in a flexible network, if its bonds match), and the main spins and their couplings within 15%, in HSE06 or on a mesh if one was run. Spins and tensors are averaged over it, since the supercell and its k-point often have less symmetry than the defect. Where they split like nuclei by more than that, the group found is too low. A shell is the nuclei of one element that lie about as far from the defect's middle and whose principal values match within about 5% of the largest, by symmetry or by chance. Its values are their mean, and its place, neighbours and axis are those of one of them. Only the defect's own atoms, those with the most spin and the most strongly coupled are given, and none that lies nearly as close to the defect's image in the next cell. The values are for one frozen structure, whose spin can be gathered on fewer atoms than ESR finds. A real centre that hops or tunnels between like distortions shows their average, and one on another of the host's sites may differ.", "approximate_point_group": "C1", "shells": [{"nucleus": "²⁷Al", "count": 1, "role": "the defect's own", "place_Å": "0.00 0.00 0.00", "from_the_nearest_atom_with_the_most_spin_Å": 1.83, "neighbours": "4 O at 1.69 to 1.83 Å", "spin_on_each_atom": {"HSE06": -0.012, "DD-PBE0": -0.009, "r²SCAN": -0.013, "PBEsol": -0.009}, "spin_in_its_sphere_in_HSE06": {"s": -0.003, "p": -0.007, "d": -0.004}, "isotropic_a_MHz": {"HSE06": -23.4, "DD-PBE0": -21.4, "r²SCAN": -25.3, "PBEsol": -21.9}, "axial_b_MHz": {"HSE06": 0.76, "DD-PBE0": 1.14, "r²SCAN": 0.36, "PBEsol": 0.3}, "principal_values_in_HSE06_MHz": [-24.4, -23.9, -21.9], "axis_of_b_in_HSE06": "-0.07 0.73 0.68", "quadrupole_coupling_eQVzz/h_MHz": {"HSE06": 14.4, "DD-PBE0": 15.9, "r²SCAN": 12.7, "PBEsol": 12.2}, "η_in_HSE06": 0.35}, {"nucleus": "¹⁷O", "count": 1, "role": "the one with the most spin in HSE06", "place_Å": "-0.07 -1.32 -1.27", "neighbours": "1 Si at 1.67 Å and 1 Al at 1.83 Å", "spin_on_each_atom": {"HSE06": 0.711, "DD-PBE0": 0.868, "r²SCAN": 0.553, "PBEsol": 0.45}, "spin_in_its_sphere_in_HSE06": {"s": 0.011, "p": 0.576}, "isotropic_a_MHz": {"HSE06": -43.3, "DD-PBE0": -61.1, "r²SCAN": -64.4, "PBEsol": -16.1}, "core's_part_of_a_in_HSE06_MHz": 91.3, "axial_b_MHz": {"HSE06": -109, "DD-PBE0": -131, "r²SCAN": -85.6, "PBEsol": -67.4}, "principal_values_in_HSE06_MHz": [-262, 66.2, 65.7], "axis_of_b_in_HSE06": "-0.41 -0.59 0.69", "quadrupole_coupling_eQVzz/h_MHz": {"HSE06": -11.5, "DD-PBE0": -14.6, "r²SCAN": -8.22, "PBEsol": -5.82}, "η_in_HSE06": 0.66}, {"nucleus": "¹⁷O", "count": 1, "place_Å": "-1.07 -0.71 1.13", "from_the_nearest_atom_with_the_most_spin_Å": 2.67, "neighbours": "1 Si at 1.60 Å and 1 Al at 1.71 Å", "spin_on_each_atom": {"HSE06": 0.131, "DD-PBE0": 0.053, "r²SCAN": 0.167, "PBEsol": 0.17}, "spin_in_its_sphere_in_HSE06": {"s": 0.003, "p": 0.114}, "isotropic_a_MHz": {"HSE06": -17.0, "DD-PBE0": -14.6, "r²SCAN": -22.9, "PBEsol": -9.32}, "core's_part_of_a_in_HSE06_MHz": 18.3, "axial_b_MHz": {"HSE06": -22.0, "DD-PBE0": -9.86, "r²SCAN": -26.9, "PBEsol": -26.0}, "principal_values_in_HSE06_MHz": [-61.0, 5.12, 4.78], "axis_of_b_in_HSE06": "0.12 0.67 0.73", "quadrupole_coupling_eQVzz/h_MHz": {"HSE06": -3.18, "DD-PBE0": -3.8, "r²SCAN": -2.59, "PBEsol": -2.43}, "η_in_HSE06": 0.98}, {"nucleus": "²⁹Si", "count": 1, "place_Å": "0.95 -2.51 -1.89", "from_the_nearest_atom_with_the_most_spin_Å": 1.67, "neighbours": "4 O at 1.59 to 1.67 Å", "spin_on_each_atom": {"HSE06": -0.009, "DD-PBE0": -0.009, "r²SCAN": -0.01, "PBEsol": -0.005}, "spin_in_its_sphere_in_HSE06": {"s": -0.004, "p": -0.009, "d": -0.001}, "isotropic_a_MHz": {"HSE06": 30.1, "DD-PBE0": 34.8, "r²SCAN": 26.6, "PBEsol": 20.2}, "axial_b_MHz": {"HSE06": -0.81, "DD-PBE0": -0.84, "r²SCAN": -0.53, "PBEsol": -0.53}, "principal_values_in_HSE06_MHz": [31.5, 30.3, 28.5], "axis_of_b_in_HSE06": "0.68 -0.64 -0.37"}, {"nucleus": "¹⁷O", "count": 1, "place_Å": "1.80 -1.74 -2.99", "from_the_nearest_atom_with_the_most_spin_Å": 2.57, "neighbours": "2 Si at 1.60 to 1.62 Å", "spin_on_each_atom": {"HSE06": 0.071, "DD-PBE0": 0.054, "r²SCAN": 0.077, "PBEsol": 0.078}, "spin_in_its_sphere_in_HSE06": {"s": 0.001, "p": 0.064}, "isotropic_a_MHz": {"HSE06": -2.7, "DD-PBE0": -4.27, "r²SCAN": -6.54, "PBEsol": -1.03}, "core's_part_of_a_in_HSE06_MHz": 10.8, "axial_b_MHz": {"HSE06": -13.0, "DD-PBE0": -10.7, "r²SCAN": -13.7, "PBEsol": -12.9}, "principal_values_in_HSE06_MHz": [-28.8, 10.4, 10.3], "axis_of_b_in_HSE06": "0.70 -0.56 -0.45", "quadrupole_coupling_eQVzz/h_MHz": {"HSE06": -5.17, "DD-PBE0": -5.41, "r²SCAN": -4.87, "PBEsol": -4.87}, "η_in_HSE06": 0.59}, {"nucleus": "¹⁷O", "count": 1, "place_Å": "-0.57 1.36 -0.82", "from_the_nearest_atom_with_the_most_spin_Å": 2.76, "neighbours": "1 Si at 1.59 Å and 1 Al at 1.69 Å", "spin_on_each_atom": {"HSE06": 0.052, "DD-PBE0": 0.023, "r²SCAN": 0.084, "PBEsol": 0.094}, "spin_in_its_sphere_in_HSE06": {"s": 0.001, "p": 0.047}, "isotropic_a_MHz": {"HSE06": -3.02, "DD-PBE0": -2.18, "r²SCAN": -7.87, "PBEsol": -2.31}, "core's_part_of_a_in_HSE06_MHz": 7.54, "axial_b_MHz": {"HSE06": -9.13, "DD-PBE0": -4.51, "r²SCAN": -13.7, "PBEsol": -14.4}, "principal_values_in_HSE06_MHz": [-21.3, 6.28, 5.94], "axis_of_b_in_HSE06": "-0.37 0.65 0.66", "quadrupole_coupling_eQVzz/h_MHz": {"HSE06": -3.44, "DD-PBE0": -3.75, "r²SCAN": -2.95, "PBEsol": -2.97}, "η_in_HSE06": 0.56}, {"nucleus": "²⁹Si", "count": 1, "place_Å": "-2.53 -0.46 1.75", "from_the_nearest_atom_with_the_most_spin_Å": 3.99, "neighbours": "4 O at 1.60 to 1.62 Å", "spin_on_each_atom": {"HSE06": -0.001, "DD-PBE0": 0.0, "r²SCAN": -0.002, "PBEsol": -0.001}, "spin_in_its_sphere_in_HSE06": {"s": -0.001, "p": -0.001, "d": 0.001}, "isotropic_a_MHz": {"HSE06": 6.95, "DD-PBE0": 2.19, "r²SCAN": 10.2, "PBEsol": 9.02}, "axial_b_MHz": {"HSE06": -0.65, "DD-PBE0": -0.47, "r²SCAN": -0.6, "PBEsol": -0.59}, "principal_values_in_HSE06_MHz": [7.73, 7.47, 5.66], "axis_of_b_in_HSE06": "0.93 -0.04 -0.36"}, {"nucleus": "²⁹Si", "count": 1, "place_Å": "2.38 -0.38 -3.68", "from_the_nearest_atom_with_the_most_spin_Å": 3.56, "neighbours": "4 O at 1.60 to 1.62 Å", "spin_on_each_atom": {"HSE06": 0.0, "DD-PBE0": 0.0, "r²SCAN": -0.001, "PBEsol": 0.0}, "spin_in_its_sphere_in_HSE06": {"p": -0.001}, "isotropic_a_MHz": {"HSE06": 2.61, "DD-PBE0": 2.29, "r²SCAN": 3.25, "PBEsol": 2.83}, "axial_b_MHz": {"HSE06": -0.36, "DD-PBE0": -0.37, "r²SCAN": -0.34, "PBEsol": -0.33}, "principal_values_in_HSE06_MHz": [3.04, 2.91, 1.88], "axis_of_b_in_HSE06": "0.68 0.29 -0.67"}], "agreement_between_methods": {"about": "Each is against HSE06. The overlap is 1 − Σ|s − s′|/Σ(|s| + |s′|) over all atoms, and is 1 where their spins are the same. The counts and the mean are over the shells above that have a principal value of 5 MHz or more in HSE06, and the mean is of the changes' sizes, in the principal value whose axis lies nearest to that of HSE06's largest.", "DD-PBE0": {"overlap_of_the_atoms'_spins": 0.84, "shells_with_the_same_sign_of_a": "7 of 7", "same_strongest_shell": true, "mean_change_in_the_largest_principal_value_percent": 30}, "r²SCAN": {"overlap_of_the_atoms'_spins": 0.85, "shells_with_the_same_sign_of_a": "7 of 7", "same_strongest_shell": true, "mean_change_in_the_largest_principal_value_percent": 25}, "PBEsol": {"overlap_of_the_atoms'_spins": 0.75, "shells_with_the_same_sign_of_a": "7 of 7", "same_strongest_shell": true, "mean_change_in_the_largest_principal_value_percent": 23}}, "host_crystal": {"space_group": "P3_221", "primitive_cell_Å": ["4.9192 0.0000 0.0000", "-2.4596 4.2602 0.0000", "0.0000 0.0000 5.4160"], "supercell_matrix": [[-2, 1, 0], [-2, -3, 0], [2, 1, 2]], "nearest_image_Å": 13}, "run_times": ["a rough start in PBEsol or PBEsol+U, an HSE06 relaxation, and the couplings in HSE06 and then in the three other methods, in VASP (144 atoms): 6,767 s on 16 vCPUs (AMD EPYC)."]}